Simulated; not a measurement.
{"formula": "Tl2HgSiF6", "space_group": "C2/m", "property": "effective masses", "method": {"name": "r²SCAN without spin–orbit coupling or phonons, as the bare bands' conductivity masses, averaged over each edge's carriers at 300 K", "program": "The DFT code and BoltzTraP2 26.3.1", "known_error": "Without spin–orbit coupling, masses in compounds of Tl, Pb, Bi, Po or At can be far off, and in our tests on two lead chalcogenides were about four times the measured ones or more."}, "notes": ["A carrier's mass is the harmonic mean over directions.", "The distance to the next band is the least at one k-point, among the states within 0.1 eV of the edge.", "Spin–orbit coupling on its heavy atoms can change the masses markedly.", "Coordinates of k are in the reciprocal axes of the conventional cell.", "The remaining notes are on the crystal's structure and ground state.", "Without spin–orbit coupling, the gap in r²SCAN of a halide of Tl or Pb is typically about 10% too narrow.", "With spin–orbit coupling a gap in r²SCAN is usually too narrow, so it needn't be nearer the real one than the gap without."], "structure": {"cell": {"a": 10.162, "b": 5.511, "c": 7.12, "beta": 114.86}, "sites": [["Tl", "4i", 0.2499, 0, 0.7626], ["Hg", "2a", 0, 0, 0], ["Si", "2d", 0, 0.5, 0.5], ["F", "4i", 0.3697, 0, 0.2539], ["F", "8j", 0.0917, 0.2818, 0.4352]], "relaxed_in": "r²SCAN", "starting_structure": "a calculated one from the Alexandria database"}, "values": {"electron_mass_mₑ": 0.62, "electron_masses_by_direction_mₑ": {"along a": 0.53, "along b": 0.59, "normal to the ab plane": 0.82}, "electron_density_of_states_mass_mₑ": 1.5, "effective_density_of_conduction_states_at_300_K_per_cm3": 4.8e+19, "conduction_bottom_at": "near k = (0.67, 0.29, 0.26)", "distance_to_the_next_conduction_band_eV": 0.62, "hole_mass_mₑ": 0.97, "hole_masses_by_direction_mₑ": {"at 3° from a": 0.51, "along b": 0.95, "at 3° from the normal to the ab plane": 14}, "hole_density_of_states_mass_mₑ": 2.1, "effective_density_of_valence_states_at_300_K_per_cm3": 7.6e+19, "valence_top_at": "Γ", "distance_to_the_next_valence_band_eV": 1.73}, "ground_state": {"method": "r²SCAN", "program": "dft", "energy_above_hull_meV_per_atom": 35, "magnetic_order": "none"}, "notes_on_the_results": {"notes": ["The remaining notes are on the crystal's structure and ground state.", "The crystal's relaxation began in space group P-1 with 10 atoms in the primitive cell, and ended within 0.03 Å of the higher symmetry of space group C2/m."]}, "run_times": {"this_property": ["r²SCAN single point with band energies, 5 runs (10 atoms, 48 k-points): from 6 s (bands at 162 k-points) to 20 s (bands at 320 k-points) on 16 vCPUs (Intel Xeon), summing to 54 s.", "r²SCAN single point with band energies (10 atoms, 48 k-points, bands at 2 k-points): 7 s on 4 vCPUs (Intel Xeon).", "BoltzTraP2, band interpolation and Boltzmann transport (10 atoms, 3 bands, 665 irreducible k-points): 14 s on 4 vCPUs (Intel Xeon).", "Together these used 16 vCPU-minutes."]}}